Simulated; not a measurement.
{"subject": "Diffusion of one Co adatom on two layers of pseudomorphic Ni on Ru(0001)", "series": ["Adatoms on two layers of pseudomorphic Ni on Ru(0001), in which the adatom changes", "Co adatoms on Ru(0001), with a pseudomorphic cap beneath them, in which the cap changes"], "substrate": "The cell has Ni₃₂Ru₄₈ and one adatom, in 10.76 × 10.76 Å at 60°, and is 24.0 Å high. It was cut from the hcp crystal (a = 2.691 Å in PBEsol, and r²SCAN+rVV10's c/a of 1.577), with close-packed rows along x, and its lowest 32 atoms are held. The added element's arrangement is a chosen model, begun on the sites that continue the metal's own stacking, and wasn't compared with others, such as mixed, clustered or misfitted ones. In PBEsol the slab's moments of over 0.3 μB are all parallel. The clean slab was relaxed in each semilocal method, also from one random shake, which found nothing lower by over 0.02 eV. No other reconstruction was tried, whatever the real face does.", "method": {"PBEsol": "Plane-wave PAW in the DFT code, with a cutoff of 420 eV (the middle of a smooth one), 3 × 3 k-points centred on Γ, Gaussian smearing of 0.15 eV extrapolated to zero, and a dipole correction. Spin is collinear, with a free moment. Each site and saddle is converged to 0.03 eV/Å on DFT's own forces, and each saddle's DFT curvature along its path is negative or nearly zero, unless a doubt says otherwise. Forces had an SCF tolerance of 1e-6 eV an atom, which is looser than the default. Each energy had the default, and the program's search for lower electronic states. In a magnetic slab that search keeps the order of the slab's moments.", "r²SCAN+rVV10": "Converged in the same way at its own lattice constant (+0.2%), with a cutoff of 510 eV. PBEsol's points didn't give its barriers, so it had a search of its own, from those paths.", "RPBE": "Converged in the same way at its own lattice constant (+1.6%), with a cutoff of 420 eV. Its points began at PBEsol's, and it had no search of its own for other sites or paths.", "search": "The learned potential PET-OMat-S v1.0.0, corrected to this case's 32 PBEsol points, proposed the structures. From 6 unlike places it found 2 sites and traced 3 paths between sites, and 4 exchanges with one surface atom, of which DFT followed the lowest if it came within about 0.6 eV of the hops. Every energy here is DFT's, but which sites a saddle joins, and the stability of each point in other directions, rest on that corrected potential.", "left_out": "The energies have no zero-point or thermal part, and no spin–orbit coupling. The cell is neutral, and the surface has no defects but those named."}, "known_errors": ["No measurement on a strained, capped, alloyed or partly covered metal was compared. Against 87 measured barriers on flat faces, mostly of metals, r²SCAN+rVV10's median error is 26% (0.08 eV), more often too high than too low, which misses our mark of 20%. Between cases that share an adatom or a substrate and differ by over 0.1 eV, it has the right order in 169 of 186 pairs, with a mean error of 47% of the mean difference. The measurements have errors too, and those of different laboratories sometimes differ severalfold. On the 67 that all three have, the median errors are 25% in r²SCAN+rVV10, 26% in PBEsol and 19% in RPBE.", "Against 26 measured adsorption energies of metal atoms, nearly all on metals, r²SCAN+rVV10's median error is 26% (0.53 eV; always guessing the measured median gives 15%), and it binds too strongly in 21. That misses our mark of 10%.", "A harder search from other starts, begun on another potential, was made for 24 random cases of this sort. It changed none of 31 barriers by over 0.03 eV, and 2 more had a value in only one of the searches. Rearranged structures are only met by chance, and it met one over 0.1 eV below the usual search's lowest in 1 of those cases. In one its lowest site was 1.6 eV (20%) higher.", "In 15 random cases on flat metals, two more layers with a finer k-mesh and more vacuum changed barriers by a mean of 0.01 eV (2% of their mean size) and at most 0.03 eV, and adsorption energies by a mean of 0.04 eV (1% or less of their mean size) and at most 0.14 eV. In 1 case the larger cell gave no barrier. In one more the two cells' lowest sites were unlike structures, 2.8 eV apart.", "In 11 random cases on flat metals, a wider cell changed barriers by a mean of 0.01 eV (3% of their mean size) and at most 0.07 eV, and adsorption energies by a mean of 0.04 eV (1% of their mean size) and at most 0.11 eV. In one more the two cells' lowest sites were unlike structures, 1.1 eV apart."], "meanings": "An adsorption energy is from the clean slab and the free atom, and is negative where the atom binds. A barrier for hopping is the highest saddle on the lowest route that was found from the adatom's lowest site to a copy of it, less that site's energy. A structure counts as rearranged, and not as a site, if an atom of the slab has left its place, or if the adatom lies over 2 Å below where it would touch the slab from above (by covalent radii). In an exchange the adatom takes a surface atom's place, and that atom becomes the adatom. Its barrier also counts from the lowest site.", "doubts": ["Some of these results are doubtful; see the notes after them."], "energies_eV": {"barrier for hopping, in the easiest direction": {"PBEsol": 0.21, "r²SCAN+rVV10": 0.289, "RPBE": 0.253}, "barrier for exchange with a surface atom": {"r²SCAN+rVV10": 0.231}, "adsorption energy": {"PBEsol": -5.274, "r²SCAN+rVV10": -4.138, "RPBE": -3.697}}, "agreement_between_methods": ["The barrier for hopping spans 0.079 eV among these 3 methods, or 32% of their mean size.", "The adsorption energy spans 1.577 eV among these 3 methods, or 36% of their mean size.", "The separate search in r²SCAN+rVV10 found the directions unlike, with a barrier of 0.381 eV in any but the easiest.", "Of the easiest hop and exchange, exchange is lower in PBEsol, r²SCAN+rVV10 and RPBE.", "They agree on the sign of each energy that more than one of them gives."], "rates_per_second": {"about": "At 25, 100, 250 and 400 °C, for crossing one copy of that saddle from the site that its barrier counts from, by transition-state theory with no tunnelling or recrossing. The prefactors haven't been checked against measurements, and an error of 0.1 eV in a barrier changes a rate 49-fold at 25 °C and 5.6-fold at 400 °C.", "hopping, in the easiest direction": {"prefactor": "6.2e12, 7.8e12, 1.1e13, 1.4e13 (assumed to be kT/h, so these rates may be tenfold off or more)", "PBEsol": "1.8e9, 1.1e10, 1.0e11, 3.8e11", "r²SCAN+rVV10": "8.1e7, 9.7e8, 1.8e10, 9.6e10", "RPBE": "3.3e8, 3.0e9, 4.0e10, 1.8e11", "fastest_over_slowest": "22, 12, 5.8, 3.9"}, "exchange with a surface atom": {"prefactor": "6.2e12, 7.8e12, 1.1e13, 1.4e13 (assumed to be kT/h, so these rates may be tenfold off or more)", "note": "The barrier is under 3 kT from 400 °C in PBEsol and RPBE. The motion is then no longer by separate hops, and the rate is only a scale.", "PBEsol": "2.7e10, 1.0e11, 4.9e11, 1.3e12", "r²SCAN+rVV10": "7.7e8, 5.9e9, 6.5e10, 2.6e11", "RPBE": "9.7e9, 4.5e10, 2.7e11, 8.0e11", "fastest_over_slowest": "35, 17, 7.5, 4.8"}}, "routes_in_PBEsol": {"barrier for hopping, in the easiest direction": "Routes of this height span the whole plane. On the corrected potential one of them has 2 moves, of 1.6 and 1.6 Å, and advances by (1.4, -2.3) Å.", "barrier for exchange with a surface atom": "On the corrected potential the Ni atom that is pushed out ends 3.1 Å from where the adatom was."}, "sites_and_saddles_in_PBEsol": {"lowest site": {"place": "an hcp hollow (above an atom of the second layer)", "nearest_neighbours_A": "3 Ni at 2.19, 1 Ni at 2.35", "height_over_the_clean_slab's_outermost_atom_A": 0.63, "most_displaced_atom_of_the_slab": "Ni, by 0.54 Å", "adatom's_Bader_charge_e": 0.11, "adatom's_Hirshfeld_moment_muB_along_the_top_layer's": 1.94, "change_in_the_work_function_eV": -0.02, "atoms_around_the_adatom_A": "Co 0.00 0.00 0.00; Ni 1.81 1.04 -0.66; Ni 0.00 -2.09 -0.66; Ni -1.81 1.04 -0.66; Ni 0.00 0.00 -2.35; Ni 2.67 -1.54 -0.59; Ni 0.00 3.09 -0.59; Ni -2.68 -1.54 -0.59; Ni 2.76 -0.07 -2.49; Ni 1.44 -2.36 -2.49; Ni 1.32 2.43 -2.49; Ni -1.44 -2.36 -2.49; Ni -1.33 2.43 -2.49; Ni -2.76 -0.07 -2.49"}, "saddle of the hop": {"energy_over_the_lowest_site_eV": 0.21, "nearest_neighbours_A": "1 Ni at 2.17, 1 Ni at 2.22, 1 Ni at 2.25, 1 Ni at 2.35, 1 Ni at 2.43, 1 Ni at 2.59", "height_over_the_clean_slab's_outermost_atom_A": -0.03, "most_displaced_atom_of_the_slab": "Ni, by 1.38 Å, with its neighbours 1 Co at 2.17, 1 Ni at 2.19, 1 Ni at 2.22, 1 Ni at 2.42, 1 Ni at 2.46, 1 Ni at 2.54 Å", "adatom's_Bader_charge_e": 0.06, "adatom's_Hirshfeld_moment_muB_along_the_top_layer's": 1.84, "change_in_the_work_function_eV": 0.07, "adatom's_rough_share_of_the_motion_along_the_path": 0.35, "atoms_around_the_adatom_A": "Co 0.00 0.00 0.00; Ni 0.73 -2.04 0.21; Ni -0.65 2.11 0.14; Ni 0.72 1.02 -1.86; Ni -2.16 -0.91 0.11; Ni -0.70 -1.55 -1.74; Ni 1.96 1.70 0.06; Ni -1.87 0.83 -1.68; Ni 2.03 -1.41 -1.73; Ni -1.01 -3.41 0.12; Ni 3.56 -0.70 0.06; Ni -3.38 1.68 0.04; Ni -0.64 3.29 -1.86; Ni 3.36 0.89 -1.78; Ru 0.69 -0.68 -3.79; Ni 2.65 -3.09 0.13; Ni -3.38 -1.48 -1.83; Ni 0.77 4.06 0.02; Ni 0.77 -3.73 -1.68"}, "saddle of the exchange": {"nearest_neighbours_A": "1 Ni at 2.15, 1 Ni at 2.25, 2 Ni at 2.27", "height_over_the_clean_slab's_outermost_atom_A": 0.22, "most_displaced_atom_of_the_slab": "Ni, by 1.34 Å, with its neighbours 1 Co at 2.15, 2 Ni at 2.19, 2 Ni at 2.42, 1 Ni at 2.54 Å", "adatom's_Bader_charge_e": 0.1, "adatom's_Hirshfeld_moment_muB_along_the_top_layer's": 1.88, "change_in_the_work_function_eV": 0.06, "adatom's_rough_share_of_the_motion_along_the_path": 0.38, "atoms_around_the_adatom_A": "Co 0.00 0.00 0.00; Ni 0.00 -2.15 -0.07; Ni 0.00 0.82 -2.09; Ni -1.58 1.61 -0.23; Ni 1.58 1.61 -0.23; Ni -2.70 -0.80 -0.17; Ni 2.71 -0.80 -0.17; Ni -1.33 -1.58 -2.00; Ni 1.34 -1.58 -2.00; Ni -2.73 0.70 -2.08; Ni 2.73 0.70 -2.08; Ni -1.81 -3.38 -0.15; Ni 1.81 -3.38 -0.15; Ni 0.00 3.85 -0.24; Ni -1.33 3.09 -2.09; Ni 1.33 3.09 -2.09; Ru 0.00 -0.82 -4.06"}, "end of the exchange": {"nearest_neighbours_A": "1 Ni at 2.15, 1 Ni at 2.24, 2 Ni at 2.31", "height_over_the_clean_slab's_outermost_atom_A": 0.08, "most_displaced_atom_of_the_slab": "Ni, by 1.55 Å, with its neighbours 1 Co at 2.15, 2 Ni at 2.18, 2 Ni at 2.46, 1 Ni at 2.47 Å", "place": "in the place of the atom that it pushed out", "adatom's_Bader_charge_e": 0.08, "adatom's_Hirshfeld_moment_muB_along_the_top_layer's": 1.87, "change_in_the_work_function_eV": 0.07, "atoms_around_the_adatom_A": "Co 0.00 0.00 0.00; Ni 0.00 -2.15 0.10; Ni 0.00 1.07 -1.98; Ni 1.48 1.77 -0.09; Ni -1.48 1.77 -0.09; Ni 1.32 -1.40 -1.84; Ni -1.32 -1.40 -1.84; Ni 2.72 -0.60 -0.04; Ni -2.72 -0.60 -0.04; Ni 2.70 0.92 -1.93; Ni -2.71 0.92 -1.93; Ni 1.87 -3.26 0.04; Ni -1.87 -3.26 0.03; Ru 0.00 -0.62 -3.92; Ni 1.32 3.28 -1.96; Ni -1.33 3.28 -1.96; Ni 0.00 4.05 -0.10; Ni 0.00 -3.69 -1.84"}, "other site 1": {"energy_over_the_lowest_site_eV": 0.093, "place": "an fcc hollow (above no atom of the second layer)", "nearest_neighbours_A": "3 Ni at 2.15, 1 Ni at 2.43, 2 Ni at 2.44", "height_over_the_clean_slab's_outermost_atom_A": 0.16, "most_displaced_atom_of_the_slab": "Ni, by 0.61 Å", "adatom's_Bader_charge_e": 0.04, "adatom's_Hirshfeld_moment_muB_along_the_top_layer's": 1.79, "change_in_the_work_function_eV": 0.07, "atoms_around_the_adatom_A": "Co 0.00 0.00 0.00; Ni 1.86 -1.08 -0.04; Ni 0.00 2.15 -0.04; Ni -1.87 -1.08 -0.05; Ni 1.31 0.76 -1.91; Ni 0.00 -1.52 -1.91; Ni -1.32 0.76 -1.91; Ni 2.73 1.58 -0.12; Ni -0.01 -3.16 -0.12; Ni -2.74 1.58 -0.12; Ni 2.79 -1.61 -2.05; Ni -0.01 3.23 -2.05; Ni -2.80 -1.62 -2.05"}}, "in_the_other_searches": {"r²SCAN+rVV10": {"lowest site": {"place": "an hcp hollow (above an atom of the second layer)", "nearest_neighbours_A": "1 Ni at 2.20, 2 Ni at 2.22, 1 Ni at 2.39", "size_of_the_adatom's_moment_muB": 2.13}, "saddle of the easiest hop": {"nearest_neighbours_A": "1 Ni at 2.16, 1 Ni at 2.17, 1 Ni at 2.20, 1 Ni at 2.42, 1 Ni at 2.46, 1 Ni at 2.53", "size_of_the_adatom's_moment_muB": 1.97}}}, "clean_surface": {"work_function_eV": {"PBEsol": 4.97, "r²SCAN+rVV10": 4.45, "RPBE": 4.61}, "top_layer's_d_band_centre_from_the_Fermi_level_eV": {"PBEsol": {"Ni": -1.21}}, "largest_Hirshfeld_moment_of_an_atom_muB": {"PBEsol": 0.69, "r²SCAN+rVV10": 1.01, "RPBE": 0.73}}, "free_atom": {"moment_muB": {"PBEsol": 3.0, "r²SCAN+rVV10": 3.0, "RPBE": 3.0}}, "notes_on_the_results": {"doubts": ["r²SCAN+rVV10 converged on a lower saddle than the one given, which the search's last paths don't include, so it may have missed a lower route.", "r²SCAN+rVV10 converged on a lower minimum than the one given, which the search's last paths don't include, so it may have missed a lower site.", "The search met a structure in which the atom has gone beneath the surface, or displaced or reacted with its atoms, and which is 0.08 eV lower in r²SCAN+rVV10. So any barriers are those of a metastable adatom, and the barrier to that structure, which wasn't calculated, may be lower.", "At the lowest site the atom lies at least partly within the top layer, so it is no ordinary adatom, and a hop's barrier includes its climb out."]}, "run_times": ["r²SCAN+rVV10 relaxation of a bulk metal in the DFT code (2 atoms): 12 s on 8 vCPUs (AMD EPYC).", "r²SCAN+rVV10 relaxation of a clean slab (80 atoms): 2,130 s on 16 vCPUs (AMD EPYC).", "PBEsol relaxation of a bulk metal in the DFT code (2 atoms): 8 s on 8 vCPUs (AMD EPYC).", "PBEsol relaxation of a clean slab, 2 runs (80 atoms): 75 to 326 s each on 16 vCPUs (AMD EPYC).", "search for sites and paths on the learned potential PET-OMat-S v1.0.0 (81 atoms): 211 s on 8 vCPUs (AMD EPYC).", "PBEsol single points that steer the search in the DFT code, 5 runs (81 atoms): 275 to 679 s each on 16 vCPUs (AMD EPYC, AMD EPYC 9755, Intel Xeon).", "search for sites and paths on the learned potential PET-OMat-S v1.0.0, corrected to the DFT points so far, 16 runs (81 atoms): 169 to 2,816 s each on 8 vCPUs (AMD EPYC, Intel Xeon).", "PBEsol points that settle a minimum, and its search for lower states, in the DFT code, 3 runs (81 atoms): 381 to 556 s each on 16 vCPUs (AMD EPYC, Intel Xeon).", "PBEsol points that settle a saddle, and its search for lower states, in the DFT code, 3 runs (81 atoms): 571 to 819 s each on 16 vCPUs (AMD EPYC, Intel Xeon).", "PBEsol single point of a clean slab, with the search for lower states, in the DFT code (80 atoms): 403 s on 16 vCPUs (AMD EPYC).", "PBEsol states of a free atom in the DFT code (1 atoms): 26 s on 8 vCPUs (AMD EPYC).", "r²SCAN+rVV10 single point of a clean slab, with the search for lower states, in the DFT code (80 atoms): 1,654 s on 16 vCPUs (AMD EPYC).", "r²SCAN+rVV10 states of a free atom in the DFT code (1 atoms): 152 s on 8 vCPUs (AMD EPYC).", "r²SCAN+rVV10 points that settle a minimum, and its search for lower states, in the DFT code, 9 runs (81 atoms): 2,285 to 6,103 s each on 16 vCPUs (AMD EPYC, Intel Xeon).", "r²SCAN+rVV10 points that settle a saddle, and its search for lower states, in the DFT code, 13 runs (81 atoms): 2,406 to 5,461 s each on 16 vCPUs (AMD EPYC, Intel Xeon).", "r²SCAN+rVV10 single points that steer the search in the DFT code, 24 runs (81 atoms): 595 to 3,574 s each on 16 vCPUs (AMD EPYC, AMD EPYC 9755, Intel Xeon, Intel Xeon 6975P-C, Intel Xeon Platinum 8488C).", "search for sites and paths on the learned potential PET-OMat-S v1.0.0, corrected to the DFT points so far, 19 runs (81 atoms): 570 to 1,762 s each on 16 vCPUs (AMD EPYC, Intel Xeon).", "r²SCAN+rVV10 single points that steer the search in the DFT code, 49 runs (81 atoms): 26 to 89 s each on one H100.", "r²SCAN+rVV10 points that settle a minimum, and its search for lower states, in the DFT code, 19 runs (81 atoms): 89 to 211 s each on one H100.", "r²SCAN+rVV10 points that settle a saddle, and its search for lower states, in the DFT code, 40 runs (81 atoms): 82 to 659 s each on one H100.", "RPBE relaxation of a bulk metal in the DFT code (2 atoms): 8 s on 8 vCPUs (AMD EPYC).", "RPBE relaxation of a clean slab, 2 runs (80 atoms): 74 to 278 s each on 16 vCPUs (AMD EPYC).", "RPBE single point of a clean slab, with the search for lower states, in the DFT code (80 atoms): 385 s on 16 vCPUs (AMD EPYC).", "RPBE states of a free atom in the DFT code (1 atoms): 30 s on 8 vCPUs (AMD EPYC).", "RPBE points that settle a minimum, and its search for lower states, in the DFT code, 2 runs (81 atoms): 428 to 1,203 s each on 16 vCPUs (Intel Xeon).", "RPBE points that settle a saddle, and its search for lower states, in the DFT code, 2 runs (81 atoms): 494 to 1,197 s each on 16 vCPUs (AMD EPYC, Intel Xeon).", "PBEsol single points that steer the search in the DFT code (81 atoms): 36 s on one H100.", "PBEsol points that settle a minimum, and its search for lower states, in the DFT code (81 atoms): 64 s on one H100.", "PBEsol points that settle a saddle, and its search for lower states, in the DFT code (81 atoms): 43 s on one H100.", "RPBE points that settle a saddle, and its search for lower states, in the DFT code (81 atoms): 45 s on one H100."]}